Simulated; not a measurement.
{"formula": "Mg", "space_group": "P6_3/mmc", "property": "the optical frequencies, with the atoms that move in each", "method": {"name": "lattice dynamics at Γ, starting from the crystal as relaxed in PBEsol", "program": "our DFT code", "run_in": "PBEsol", "as_run": ["Our DFT code calculated the vibrations at Γ by perturbation theory in PBEsol, for the relaxed crystal."], "in_general": "The harmonic frequencies at the zone centre of the primitive cell are calculated in the ground state's own method and magnetic order, for a metal or an insulator. They leave out the longitudinal shift, anharmonicity and the rest of the zone, so they can't show that a crystal is stable. Against 15 or more crystals' measurements, r²SCAN's and HSE06's highest frequency was typically 2 or 3% off, more if soft. Our DFT code gives the force constants, or VASP the forces on displaced atoms, from which our own scripts take them. The scripts impose the crystal's symmetry and the acoustic sum rule, and find the modes."}, "notes": ["Our DFT code calculated the vibrations at Γ by perturbation theory in PBEsol, for the relaxed crystal."], "values": {"lowest_optical_vibration_at_Γ_in_cm⁻¹": 127, "highest_vibration_at_Γ_without_the_longitudinal_shift_in_cm⁻¹": 253}, "structure": {"cell": {"a": 3.175, "c": 5.157}, "sites": [["Mg", "2c", "1/3", "2/3", 0.25]], "relaxed_in": "PBEsol", "starting_structure": "a measured one from the Crystallography Open Database"}, "notes_on_the_results": {"notes": ["Optical vibrations at Γ in cm⁻¹: 127 (×2), 253.", "The root mean square of all the frequencies at Γ, with the three acoustic ones as zero, is 127 cm⁻¹."]}, "run_times": {"this_calculation": ["Our DFT code, PBEsol DFPT Γ-point phonons with their ground state (2 atoms, 5,733 k-points): 7 s on 16 vCPUs (AMD EPYC)."]}}